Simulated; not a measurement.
{"formula": "LaFe", "space_group": "Fmmm", "property": "altermagnetism and spin splitting", "method": {"name": "r²SCAN+rVV10", "program": "dft", "known_error": "Its classing of a given order agreed with a second analysis for all 137 antiferromagnets in our tests, so it is as sure as the calculated order and structure."}, "notes": ["In the calculated order, spins are opposed in all of the Fe–Fe pairs at 2.33 Å and in none at 2.38 Å. The real crystal's pattern can be another.", "The remaining notes are on the crystal's structure and ground state.", "r²SCAN puts the magnetic metals Cr, Fe and Co too low in energy beside many of their compounds, so one that has been made can seem unstable, most of all where that element is among its competing phases.", "r²SCAN+rVV10 can give a metal moments that are too large, or that the real one lacks, and can choose the wrong order."], "caution": "The crystal's structure or ground state is in some doubt; see the notes after the results.", "values": {"is_altermagnet": false, "largest_spin_moment_within_a_sphere_μB": 2.28}, "structure": {"cell": {"a": 4.21, "b": 6.855, "c": 14.458}, "sites": [["La", "8i", 0, 0, 0.1333], ["Fe", "8h", 0, 0.3303, 0]], "relaxed_in": "r²SCAN+rVV10", "starting_structure": "a calculated one from the Alexandria database"}, "ground_state": {"method": "r²SCAN+rVV10", "program": "dft", "energy_above_hull_meV_per_atom": 228, "magnetic_order": "antiferromagnetic"}, "notes_on_the_results": {"notes": ["It isn't an altermagnet, since a translation takes one spin's atoms to the other's, which makes the two spins' bands the same at every k-point. None of the orders that were searched is one.", "The remaining notes are on the crystal's structure and ground state.", "The crystal's relaxation began in space group P6_3/mmc with 8 atoms in the primitive cell, and didn't keep that symmetry.", "Against the structure on which the magnetic orders were first compared, the lowest one's relaxation strains the crystal by up to 3.2% and shifts atoms by up to 0.61 Å."]}}